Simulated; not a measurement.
{"formula": "PbScInBr6", "space_group": "P312", "property": "effective masses", "method": {"name": "r²SCAN+rVV10 without spin–orbit coupling or phonons, as the bare bands' conductivity masses, averaged over each edge's carriers at 300 K", "program": "The DFT code and BoltzTraP2 26.3.1"}, "notes": ["A carrier's mass is the harmonic mean over directions.", "The distance to the next band is the least at one k-point, among the states within 0.1 eV of the edge.", "Spin–orbit coupling on its heavy atoms can change the masses markedly.", "Coordinates of k are in the reciprocal axes of the conventional cell.", "The remaining notes are on the crystal's structure and ground state.", "The gap of a halide in r²SCAN+rVV10 is typically 25 to 35% too narrow, by our tests.", "With spin–orbit coupling a gap in r²SCAN+rVV10 is usually too narrow, so it needn't be nearer the real one than the gap without."], "caution": "Some of these results are doubtful; see the notes after them.", "values": {"electron_mass_mₑ": 5.5, "electron_masses_by_direction_mₑ": {"in the ab plane": 14, "along c": 2.5}, "electron_density_of_states_mass_mₑ": 11, "effective_density_of_conduction_states_at_300_K_per_cm3": 9.6e+20, "conduction_bottom_at": "near k = (0.39, −0.17, 0.43)", "distance_to_the_next_conduction_band_eV": 0.0, "hole_mass_mₑ": 1.8, "hole_masses_by_direction_mₑ": {"in the ab plane": 1.3, "along c": 13}, "hole_density_of_states_mass_mₑ": 3.1, "effective_density_of_valence_states_at_300_K_per_cm3": 1.3e+20, "valence_top_at": "near k = (0, 0, 0.36)", "distance_to_the_next_valence_band_eV": 0.79}, "structure": {"cell": {"a": 7.386, "c": 6.655}, "sites": [["Pb", "1a", 0, 0, 0], ["Sc", "1c", "1/3", "2/3", 0], ["In", "1f", "2/3", "1/3", 0.5], ["Br", "6l", 0.05, 0.3691, 0.2361]], "relaxed_in": "r²SCAN+rVV10", "starting_structure": "a calculated one from the Alexandria database"}, "ground_state": {"method": "r²SCAN+rVV10", "program": "dft", "energy_above_hull_meV_per_atom": 44, "magnetic_order": "none"}, "notes_on_the_results": {"on_the_method": {"known_error": "We have no test on bands as narrow as its electrons', whose masses depend strongly on the functional, and whose real carriers often hop as small polarons."}}, "run_times": {"this_property": ["r²SCAN+rVV10 single point with band energies, 3 runs (9 atoms, 36 k-points): from 13 s (bands at 11 k-points) to 28 s (bands at 37 k-points) on 4 vCPUs (Intel Xeon), summing to 54 s.", "r²SCAN+rVV10 single point with band energies, 3 runs (9 atoms, 36 k-points): from 13 s (bands at 219 k-points) to 44 s (bands at 320 k-points) on 16 vCPUs (Intel Xeon), summing to 99 s.", "BoltzTraP2, band interpolation and Boltzmann transport (9 atoms, 4 bands, 227 irreducible k-points): 4 s on 4 vCPUs (AMD EPYC).", "Together these used 30 vCPU-minutes."]}}